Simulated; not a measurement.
{"series": "Core levels of the products of the adsorption of SiMe3Cl on the bare nonpolar faces of hexagonal semiconductors", "what_changes": "the compound", "about": "These values are gathered from the members' own records, and the series may have further members that aren't given here. A pair of members is compared in the methods that have both. The methods disagree on it if two put it in opposite orders, each by more than any stated margin, and it's otherwise too close to tell if one is within that margin. Signs are counted likewise. A percentage is null where the mean size is within the margin. Agreement between methods doesn't show that they're right.", "quantities": [{"quantity": "Si 2p3/2 binding energy from the clean face's vacuum level, in eV", "methods_and_checks": ["Plane-wave PAW DFT in VASP 6.6.1, as the difference of total energies with and without a core hole, corrected on a surface for the hole's periodic images. Each functional takes the same structure, which r²SCAN+rVV10 in our DFT code relaxed, mostly from a learned potential's proposal. Each element's binding energies are tied to one measured line, so the functionals' agreement on their size shows little, and it's their changes between members that test them. The runs have a frozen core, and on our test molecules r²SCAN's 2p shifts of Al, Si, P and S were on average 6 to 7% larger than all-electron PySCF's, by up to 0.6 eV, and some metals' were off by as large a share or more. A small shift whose initial- and final-state parts nearly cancel can be off by a larger one. A member with unlike atoms of an element gives the sort that its note names. Unless the quantity names an element, that atom can be of another element from one member to the next, as the one that binds comes first. Outside metals each face has its own zero, its vacuum level, so a change of binding energy between faces includes that of their potentials, and spectra wouldn't show it as it stands. Members can differ in their site and coverage, and their own records have the known errors."], "members": [{"member": "bare 4H-SiC(11-20)", "note": "2p3/2 of Si in C2H6ClSi, bonded to 2 C and Cl, and to C of the surface; its sort is unchecked against measurements", "r²SCAN": 107.06, "HSE06": 107.13, "PBEsol": 106.98}, {"member": "bare AlN(10-10)", "note": "2p3/2 of Si in C3H9Si, bonded to 3 C, and to N of the surface; its sort is unchecked against measurements", "r²SCAN": 105.84, "HSE06": 105.83, "PBEsol": 105.82}, {"member": "bare GaN(10-10)", "note": "2p3/2 of Si in C2H6ClSi, bonded to 2 C and Cl, and to N of the surface; its sort is unchecked against measurements", "r²SCAN": 106.74, "HSE06": 106.77, "PBEsol": 106.68}, {"member": "bare wurtzite ZnO(10-10)", "note": "2p3/2 of Si in C3H9Si, bonded to 3 C, and to O of the surface; its sort is unchecked against measurements", "r²SCAN": 106.12, "HSE06": 106.17, "PBEsol": 106.03}], "agreement": {"margin": 0.1, "all methods": {"on_each_member's_sign": {"agree": 4, "disagree": 0}, "on_each_pair's_order": {"agree": 6, "disagree": 0}}, "HSE06 against r²SCAN": {"on_each_member's_sign": {"agree": 4, "disagree": 0}, "on_each_pair's_order": {"agree": 6, "disagree": 0}, "mean_difference": 0.035, "mean_absolute_difference_as_percent_of_the_mean_size": 0.0, "mean_absolute_difference_in_changes_between_members_as_percent_of_their_mean_size": 6.1}, "PBEsol against r²SCAN": {"on_each_member's_sign": {"agree": 4, "disagree": 0}, "on_each_pair's_order": {"agree": 6, "disagree": 0}, "mean_difference": -0.0625, "mean_absolute_difference_as_percent_of_the_mean_size": 0.1, "mean_absolute_difference_in_changes_between_members_as_percent_of_their_mean_size": 5.4}}}, {"quantity": "shift from free SiMe3Cl's Si bonded to 3 C and Cl, in eV", "methods_and_checks": ["Plane-wave PAW DFT in VASP 6.6.1, as the difference of total energies with and without a core hole, corrected on a surface for the hole's periodic images. Each functional takes the same structure, which r²SCAN+rVV10 in our DFT code relaxed, mostly from a learned potential's proposal. Each element's binding energies are tied to one measured line, so the functionals' agreement on their size shows little, and it's their changes between members that test them. The runs have a frozen core, and on our test molecules r²SCAN's 2p shifts of Al, Si, P and S were on average 6 to 7% larger than all-electron PySCF's, by up to 0.6 eV, and some metals' were off by as large a share or more. A small shift whose initial- and final-state parts nearly cancel can be off by a larger one. A member with unlike atoms of an element gives the sort that its note names. Unless the quantity names an element, that atom can be of another element from one member to the next, as the one that binds comes first. Outside metals each face has its own zero, its vacuum level, so a change of binding energy between faces includes that of their potentials, and spectra wouldn't show it as it stands. Members can differ in their site and coverage, and their own records have the known errors."], "members": [{"member": "bare 4H-SiC(11-20)", "note": "2p3/2 of Si in C2H6ClSi, bonded to 2 C and Cl, and to C of the surface; counted from free SiMe3Cl's Si bonded to 3 C and Cl; its sort is unchecked against measurements", "r²SCAN": 0.15, "HSE06": 0.18, "PBEsol": 0.09}, {"member": "bare AlN(10-10)", "note": "2p3/2 of Si in C3H9Si, bonded to 3 C, and to N of the surface; counted from free SiMe3Cl's Si bonded to 3 C and Cl; its sort is unchecked against measurements", "r²SCAN": -1.07, "HSE06": -1.11, "PBEsol": -1.08}, {"member": "bare GaN(10-10)", "note": "2p3/2 of Si in C2H6ClSi, bonded to 2 C and Cl, and to N of the surface; counted from free SiMe3Cl's Si bonded to 3 C and Cl; its sort is unchecked against measurements", "r²SCAN": -0.17, "HSE06": -0.18, "PBEsol": -0.21}, {"member": "bare wurtzite ZnO(10-10)", "note": "2p3/2 of Si in C3H9Si, bonded to 3 C, and to O of the surface; counted from free SiMe3Cl's Si bonded to 3 C and Cl; its sort is unchecked against measurements", "r²SCAN": -0.79, "HSE06": -0.78, "PBEsol": -0.87}], "agreement": {"margin": 0.1, "all methods": {"on_each_member's_sign": {"agree": 3, "disagree": 0, "too_close_to_tell": 1}, "on_each_pair's_order": {"agree": 6, "disagree": 0}}, "HSE06 against r²SCAN": {"on_each_member's_sign": {"agree": 4, "disagree": 0}, "on_each_pair's_order": {"agree": 6, "disagree": 0}, "mean_difference": -0.0025, "mean_absolute_difference_as_percent_of_the_mean_size": 4.1, "mean_absolute_difference_in_changes_between_members_as_percent_of_their_mean_size": 5.4}, "PBEsol against r²SCAN": {"on_each_member's_sign": {"agree": 3, "disagree": 0, "too_close_to_tell": 1}, "on_each_pair's_order": {"agree": 6, "disagree": 0}, "mean_difference": -0.0475, "mean_absolute_difference_as_percent_of_the_mean_size": 8.7, "mean_absolute_difference_in_changes_between_members_as_percent_of_their_mean_size": 5.4}}}, {"quantity": "Cl 2p3/2 binding energy from the clean face's vacuum level, in eV", "methods_and_checks": ["Plane-wave PAW DFT in VASP 6.6.1, as the difference of total energies with and without a core hole, corrected on a surface for the hole's periodic images. Each functional takes the same structure, which r²SCAN+rVV10 in our DFT code relaxed, mostly from a learned potential's proposal. Each element's binding energies are tied to one measured line, so the functionals' agreement on their size shows little, and it's their changes between members that test them. The runs have a frozen core, and on our test molecules r²SCAN's 2p shifts of Al, Si, P and S were on average 6 to 7% larger than all-electron PySCF's, by up to 0.6 eV, and some metals' were off by as large a share or more. A small shift whose initial- and final-state parts nearly cancel can be off by a larger one. A member with unlike atoms of an element gives the sort that its note names. Unless the quantity names an element, that atom can be of another element from one member to the next, as the one that binds comes first. Outside metals each face has its own zero, its vacuum level, so a change of binding energy between faces includes that of their potentials, and spectra wouldn't show it as it stands. Members can differ in their site and coverage, and their own records have the known errors."], "members": [{"member": "bare 4H-SiC(11-20)", "note": "2p3/2 of Cl in C2H6ClSi, bonded to Si, and to Si of the surface; its sort is unchecked against measurements", "r²SCAN": 205.86, "HSE06": 205.83, "PBEsol": 205.79}, {"member": "bare AlN(10-10)", "note": "2p3/2 of Cl, bonded to Al of the surface; its sort is unchecked against measurements", "r²SCAN": 203.49, "HSE06": 203.42, "PBEsol": 203.54}, {"member": "bare GaN(10-10)", "note": "2p3/2 of Cl in C2H6ClSi, bonded to Si, and to Ga of the surface; its sort is unchecked against measurements", "r²SCAN": 205.26, "HSE06": 205.22, "PBEsol": 205.22}, {"member": "bare wurtzite ZnO(10-10)", "note": "2p3/2 of Cl, bonded to 2 Zn of the surface; its sort is unchecked against measurements", "r²SCAN": 203.73, "HSE06": 203.7, "PBEsol": 203.76}], "agreement": {"margin": 0.1, "all methods": {"on_each_member's_sign": {"agree": 4, "disagree": 0}, "on_each_pair's_order": {"agree": 6, "disagree": 0}}, "HSE06 against r²SCAN": {"on_each_member's_sign": {"agree": 4, "disagree": 0}, "on_each_pair's_order": {"agree": 6, "disagree": 0}, "mean_difference": -0.0425, "mean_absolute_difference_as_percent_of_the_mean_size": 0.0, "mean_absolute_difference_in_changes_between_members_as_percent_of_their_mean_size": 1.5}, "PBEsol against r²SCAN": {"on_each_member's_sign": {"agree": 4, "disagree": 0}, "on_each_pair's_order": {"agree": 6, "disagree": 0}, "mean_difference": -0.0075, "mean_absolute_difference_as_percent_of_the_mean_size": 0.0, "mean_absolute_difference_in_changes_between_members_as_percent_of_their_mean_size": 5.0}}}, {"quantity": "shift from free SiMe3Cl's Cl bonded to Si, in eV", "methods_and_checks": ["Plane-wave PAW DFT in VASP 6.6.1, as the difference of total energies with and without a core hole, corrected on a surface for the hole's periodic images. Each functional takes the same structure, which r²SCAN+rVV10 in our DFT code relaxed, mostly from a learned potential's proposal. Each element's binding energies are tied to one measured line, so the functionals' agreement on their size shows little, and it's their changes between members that test them. The runs have a frozen core, and on our test molecules r²SCAN's 2p shifts of Al, Si, P and S were on average 6 to 7% larger than all-electron PySCF's, by up to 0.6 eV, and some metals' were off by as large a share or more. A small shift whose initial- and final-state parts nearly cancel can be off by a larger one. A member with unlike atoms of an element gives the sort that its note names. Unless the quantity names an element, that atom can be of another element from one member to the next, as the one that binds comes first. Outside metals each face has its own zero, its vacuum level, so a change of binding energy between faces includes that of their potentials, and spectra wouldn't show it as it stands. Members can differ in their site and coverage, and their own records have the known errors."], "members": [{"member": "bare 4H-SiC(11-20)", "note": "2p3/2 of Cl in C2H6ClSi, bonded to Si, and to Si of the surface; counted from free SiMe3Cl's Cl bonded to Si; its sort is unchecked against measurements", "r²SCAN": 0.54, "HSE06": 0.53, "PBEsol": 0.47}, {"member": "bare AlN(10-10)", "note": "2p3/2 of Cl, bonded to Al of the surface; counted from free SiMe3Cl's Cl bonded to Si; its sort is unchecked against measurements", "r²SCAN": -1.84, "HSE06": -1.88, "PBEsol": -1.78}, {"member": "bare GaN(10-10)", "note": "2p3/2 of Cl in C2H6ClSi, bonded to Si, and to Ga of the surface; counted from free SiMe3Cl's Cl bonded to Si; its sort is unchecked against measurements", "r²SCAN": -0.06, "HSE06": -0.08, "PBEsol": -0.11}, {"member": "bare wurtzite ZnO(10-10)", "note": "2p3/2 of Cl, bonded to 2 Zn of the surface; counted from free SiMe3Cl's Cl bonded to Si; its sort is unchecked against measurements", "r²SCAN": -1.6, "HSE06": -1.6, "PBEsol": -1.56}], "agreement": {"margin": 0.1, "all methods": {"on_each_member's_sign": {"agree": 3, "disagree": 0, "too_close_to_tell": 1}, "on_each_pair's_order": {"agree": 6, "disagree": 0}}, "HSE06 against r²SCAN": {"on_each_member's_sign": {"agree": 3, "disagree": 0, "too_close_to_tell": 1}, "on_each_pair's_order": {"agree": 6, "disagree": 0}, "mean_difference": -0.0175, "mean_absolute_difference_as_percent_of_the_mean_size": 1.7, "mean_absolute_difference_in_changes_between_members_as_percent_of_their_mean_size": 1.5}, "PBEsol against r²SCAN": {"on_each_member's_sign": {"agree": 3, "disagree": 0, "too_close_to_tell": 1}, "on_each_pair's_order": {"agree": 6, "disagree": 0}, "mean_difference": -0.005, "mean_absolute_difference_as_percent_of_the_mean_size": 5.4, "mean_absolute_difference_in_changes_between_members_as_percent_of_their_mean_size": 5.5}}}, {"quantity": "C 1s binding energy from the clean face's vacuum level, in eV", "methods_and_checks": ["Plane-wave PAW DFT in VASP 6.6.1, as the difference of total energies with and without a core hole, corrected on a surface for the hole's periodic images. Each functional takes the same structure, which r²SCAN+rVV10 in our DFT code relaxed, mostly from a learned potential's proposal. Each element's binding energies are tied to one measured line, so the functionals' agreement on their size shows little, and it's their changes between members that test them. The runs have a frozen core, and on our test molecules r²SCAN's 2p shifts of Al, Si, P and S were on average 6 to 7% larger than all-electron PySCF's, by up to 0.6 eV, and some metals' were off by as large a share or more. A small shift whose initial- and final-state parts nearly cancel can be off by a larger one. A member with unlike atoms of an element gives the sort that its note names. Unless the quantity names an element, that atom can be of another element from one member to the next, as the one that binds comes first. Outside metals each face has its own zero, its vacuum level, so a change of binding energy between faces includes that of their potentials, and spectra wouldn't show it as it stands. Members can differ in their site and coverage, and their own records have the known errors."], "members": [{"member": "bare 4H-SiC(11-20)", "note": "1s of C in CH3, bonded to 3 H, and to Si of the surface; its sort is unchecked against measurements", "r²SCAN": 288.79, "HSE06": 288.79, "PBEsol": 288.85}, {"member": "bare AlN(10-10)", "note": "1s of C in C3H9Si, bonded to 3 H and Si, and to Al of the surface; its sort is unchecked against measurements", "r²SCAN": 289.75, "HSE06": 289.75, "PBEsol": 289.77}, {"member": "bare GaN(10-10)", "note": "1s of C in CH3, bonded to 3 H, and to Ga of the surface; its sort is unchecked against measurements", "r²SCAN": 288.47, "HSE06": 288.43, "PBEsol": 288.58}, {"member": "bare wurtzite ZnO(10-10)", "note": "1s of C in C3H9Si, bonded to 3 H and Si; the mean of 2 at 289.12 and 1 at 289.41 in r²SCAN; its sort is unchecked against measurements", "r²SCAN": 289.22, "HSE06": 289.28, "PBEsol": 289.18}], "agreement": {"margin": 0.1, "all methods": {"on_each_member's_sign": {"agree": 4, "disagree": 0}, "on_each_pair's_order": {"agree": 6, "disagree": 0}}, "HSE06 against r²SCAN": {"on_each_member's_sign": {"agree": 4, "disagree": 0}, "on_each_pair's_order": {"agree": 6, "disagree": 0}, "mean_difference": 0.005, "mean_absolute_difference_as_percent_of_the_mean_size": 0.0, "mean_absolute_difference_in_changes_between_members_as_percent_of_their_mean_size": 7.0}, "PBEsol against r²SCAN": {"on_each_member's_sign": {"agree": 4, "disagree": 0}, "on_each_pair's_order": {"agree": 6, "disagree": 0}, "mean_difference": 0.0375, "mean_absolute_difference_as_percent_of_the_mean_size": 0.0, "mean_absolute_difference_in_changes_between_members_as_percent_of_their_mean_size": 11.5}}}, {"quantity": "shift from free SiMe3Cl's C bonded to 3 H and Si, in eV", "methods_and_checks": ["Plane-wave PAW DFT in VASP 6.6.1, as the difference of total energies with and without a core hole, corrected on a surface for the hole's periodic images. Each functional takes the same structure, which r²SCAN+rVV10 in our DFT code relaxed, mostly from a learned potential's proposal. Each element's binding energies are tied to one measured line, so the functionals' agreement on their size shows little, and it's their changes between members that test them. The runs have a frozen core, and on our test molecules r²SCAN's 2p shifts of Al, Si, P and S were on average 6 to 7% larger than all-electron PySCF's, by up to 0.6 eV, and some metals' were off by as large a share or more. A small shift whose initial- and final-state parts nearly cancel can be off by a larger one. A member with unlike atoms of an element gives the sort that its note names. Unless the quantity names an element, that atom can be of another element from one member to the next, as the one that binds comes first. Outside metals each face has its own zero, its vacuum level, so a change of binding energy between faces includes that of their potentials, and spectra wouldn't show it as it stands. Members can differ in their site and coverage, and their own records have the known errors."], "members": [{"member": "bare 4H-SiC(11-20)", "note": "1s of C in CH3, bonded to 3 H, and to Si of the surface; counted from free SiMe3Cl's C bonded to 3 H and Si; its sort is unchecked against measurements", "r²SCAN": -1.35, "HSE06": -1.38, "PBEsol": -1.34}, {"member": "bare AlN(10-10)", "note": "1s of C in C3H9Si, bonded to 3 H and Si, and to Al of the surface; counted from free SiMe3Cl's C bonded to 3 H and Si; its sort is unchecked against measurements", "r²SCAN": -0.39, "HSE06": -0.42, "PBEsol": -0.43}, {"member": "bare GaN(10-10)", "note": "1s of C in CH3, bonded to 3 H, and to Ga of the surface; counted from free SiMe3Cl's C bonded to 3 H and Si; its sort is unchecked against measurements", "r²SCAN": -1.68, "HSE06": -1.73, "PBEsol": -1.62}, {"member": "bare wurtzite ZnO(10-10)", "note": "1s of C in C3H9Si, bonded to 3 H and Si; the mean of 2 at -1.02 and 1 at -0.74 in r²SCAN; counted from free SiMe3Cl's C bonded to 3 H and Si; its sort is unchecked against measurements", "r²SCAN": -0.93, "HSE06": -0.89, "PBEsol": -1.01}], "agreement": {"margin": 0.1, "all methods": {"on_each_member's_sign": {"agree": 4, "disagree": 0}, "on_each_pair's_order": {"agree": 6, "disagree": 0}}, "HSE06 against r²SCAN": {"on_each_member's_sign": {"agree": 4, "disagree": 0}, "on_each_pair's_order": {"agree": 6, "disagree": 0}, "mean_difference": -0.0175, "mean_absolute_difference_as_percent_of_the_mean_size": 3.4, "mean_absolute_difference_in_changes_between_members_as_percent_of_their_mean_size": 6.3}, "PBEsol against r²SCAN": {"on_each_member's_sign": {"agree": 4, "disagree": 0}, "on_each_pair's_order": {"agree": 6, "disagree": 0}, "mean_difference": -0.0125, "mean_absolute_difference_as_percent_of_the_mean_size": 4.4, "mean_absolute_difference_in_changes_between_members_as_percent_of_their_mean_size": 11.0}}}, {"quantity": "shift from the substrate's own line, of a surface atom that the species has changed, in eV", "methods_and_checks": ["Plane-wave PAW DFT in VASP 6.6.1, as the difference of total energies with and without a core hole, corrected on a surface for the hole's periodic images. Each functional takes the same structure, which r²SCAN+rVV10 in our DFT code relaxed, mostly from a learned potential's proposal. Each element's binding energies are tied to one measured line, so the functionals' agreement on their size shows little, and it's their changes between members that test them. The runs have a frozen core, and on our test molecules r²SCAN's 2p shifts of Al, Si, P and S were on average 6 to 7% larger than all-electron PySCF's, by up to 0.6 eV, and some metals' were off by as large a share or more. A small shift whose initial- and final-state parts nearly cancel can be off by a larger one. A member with unlike atoms of an element gives the sort that its note names. Unless the quantity names an element, that atom can be of another element from one member to the next, as the one that binds comes first. Outside metals each face has its own zero, its vacuum level, so a change of binding energy between faces includes that of their potentials, and spectra wouldn't show it as it stands. Members can differ in their site and coverage, and their own records have the known errors."], "members": [{"member": "bare 4H-SiC(11-20)", "note": "2p3/2 of surface Si bonded to 3 C, and to C of the species; its sort is unchecked against measurements", "r²SCAN": -0.14, "HSE06": -0.15, "PBEsol": -0.14}, {"member": "bare AlN(10-10)", "note": "2p3/2 of surface Al bonded to 3 N, and to Cl of the species; its sort is unchecked against measurements", "r²SCAN": 1.07, "HSE06": 1.09, "PBEsol": 0.99}, {"member": "bare GaN(10-10)", "note": "2p3/2 of surface Ga bonded to 3 N, and to C of the species; its sort is unchecked against measurements", "r²SCAN": 0.39, "HSE06": 0.41, "PBEsol": 0.37}, {"member": "bare wurtzite ZnO(10-10)", "note": "2p3/2 of surface Zn bonded to 3 O, and to Cl of the species; the mean of 1 at 0.30 and 1 at 1.03 in r²SCAN; its sort is unchecked against measurements", "r²SCAN": 0.67, "HSE06": 0.68, "PBEsol": 0.62}], "agreement": {"margin": 0.1, "all methods": {"on_each_member's_sign": {"agree": 4, "disagree": 0}, "on_each_pair's_order": {"agree": 6, "disagree": 0}}, "HSE06 against r²SCAN": {"on_each_member's_sign": {"agree": 4, "disagree": 0}, "on_each_pair's_order": {"agree": 6, "disagree": 0}, "mean_difference": 0.01, "mean_absolute_difference_as_percent_of_the_mean_size": 2.6, "mean_absolute_difference_in_changes_between_members_as_percent_of_their_mean_size": 2.6}, "PBEsol against r²SCAN": {"on_each_member's_sign": {"agree": 4, "disagree": 0}, "on_each_pair's_order": {"agree": 6, "disagree": 0}, "mean_difference": -0.0375, "mean_absolute_difference_as_percent_of_the_mean_size": 6.6, "mean_absolute_difference_in_changes_between_members_as_percent_of_their_mean_size": 6.9}}}]}